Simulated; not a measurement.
{"formula": "Ca2Ga2O5", "space_group": "Ima2", "property": "infrared spectrum", "method": {"name": "r²SCAN, from the harmonic vibrations at Γ and the Born charges", "program": "dft", "known_error": "In our tests of r²SCAN on 200 measured infrared and Raman lines of 41 crystals, half of the frequencies were within 1.6% and nine in ten within 7%, soft ones worst, but no intensity was compared with a measurement."}, "notes": ["By symmetry, the optical modes are 12A2, seen in Raman spectra alone; and 13A1 + 12B1 + 14B2, seen in both Raman and infrared spectra.", "The lines are at their harmonic, transverse frequencies. Stability away from Γ wasn't calculated. Only some are described one by one, mostly the strongest. Intensities are areas, averaged over directions and for a mole of the formula as it's written. A relative one has the largest as 100, and is null where symmetry forbids the line. Brackets give the direction of the field that is absorbed. Only the main shares of the kinetic energy are given. A line with no motion named may still stretch bonds.", "The remaining notes are on the crystal's structure and ground state.", "The gap in r²SCAN is typically 20 to 30% too narrow, by our tests."], "structure": {"cell": {"a": 14.581, "b": 5.57, "c": 5.351}, "sites": [["Ca", "8c", 0.1071, 0.0276, 0], ["Ga", "4a", 0, 0, 0.4884], ["Ga", "4b", 0.25, 0.5706, 0.0354], ["O", "4b", 0.25, 0.6238, 0.3855], ["O", "8c", 0.0142, 0.7458, 0.2401], ["O", "8c", 0.1411, 0.0702, 0.4581]], "relaxed_in": "r²SCAN", "starting_structure": "a calculated one from the Materials Project"}, "values": {"infrared_active_lines": 39, "strongest_line_cm-1": 325, "its_intensity_km_per_mol": 969, "total_intensity_km_per_mol": 6070, "highest_polar_longitudinal_frequency_cm-1": 757, "lines": [{"frequency_cm-1": 113, "symmetry": "B1 (∥ a)", "relative_intensity": 0, "raman_active": true, "kinetic_energy": "O 61%, Ca 38%"}, {"frequency_cm-1": 198, "symmetry": "A1 (∥ c)", "relative_intensity": 47, "raman_active": true, "kinetic_energy": "Ga 35%, O 32%, Ca 32%"}, {"frequency_cm-1": 304, "symmetry": "A1 (∥ c)", "relative_intensity": 58, "raman_active": true, "kinetic_energy": "O 75%, Ga 23%"}, {"frequency_cm-1": 314, "symmetry": "B1 (∥ a)", "relative_intensity": 51, "raman_active": true, "kinetic_energy": "O 86%"}, {"frequency_cm-1": 325, "symmetry": "B2 (∥ b)", "relative_intensity": 100, "raman_active": true, "kinetic_energy": "O 75%, Ga 21%"}, {"frequency_cm-1": 343, "symmetry": "B1 (∥ a)", "relative_intensity": 50, "raman_active": true, "kinetic_energy": "O 42%, Ga 32%, Ca 26%"}, {"frequency_cm-1": 603, "symmetry": "A1 (∥ c)", "relative_intensity": 50, "raman_active": true, "kinetic_energy": "O 94%", "motion": "stretches Ga–O"}, {"frequency_cm-1": 607, "symmetry": "B2 (∥ b)", "relative_intensity": 44, "raman_active": true, "kinetic_energy": "O 90%", "motion": "stretches Ga–O"}, {"frequency_cm-1": 683, "symmetry": "B1 (∥ a)", "relative_intensity": 51, "raman_active": true, "kinetic_energy": "O 84%, Ga 16%", "motion": "stretches Ga–O"}, {"frequency_cm-1": 755, "symmetry": "A2", "relative_intensity": null, "raman_active": true, "kinetic_energy": "O 97%", "motion": "stretches Ga–O"}], "all_absorbing_lines_cm-1": [113, 128, 148, 158, 164, 164, 175, 178, 185, 198, 200, 211, 222, 255, 261, 262, 269, 289, 296, 304, 314, 323, 325, 343, 353, 377, 378, 392, 405, 416, 463, 473, 598, 603, 607, 646, 683, 706, 718], "their_relative_intensities": [0, 10, 0, 4, 3, 0, 2, 0, 0, 47, 2, 0, 12, 18, 4, 22, 0, 2, 0, 58, 51, 7, 100, 50, 8, 19, 12, 10, 3, 13, 9, 0, 1, 50, 44, 15, 51, 0, 1]}, "ground_state": {"method": "r²SCAN", "program": "dft", "energy_above_hull_meV_per_atom": 9, "magnetic_order": "none"}, "notes_on_the_results": {"notes": ["The Born charges, as means over directions and each element's atoms, are 2.39 for Ca, 3.01 for Ga and −2.16 for O."]}, "run_times": {"this_property": ["r²SCAN DFPT Γ-point phonons, permittivity and Born charges with their ground state (18 atoms, 48 k-points, 576-point k-mesh for the field's response in a reduced basis): 16 min on 16 vCPUs (Intel Xeon)."]}}